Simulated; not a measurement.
{"formula": "La2RuSi2", "space_group": "C2/m", "property": "relaxed structure and formation energy", "method": {"name": "r²SCAN", "program": "dft", "known_error": "On alloys and other crystals with few anions or none in our tests, it missed measured formation enthalpies by 0.05 eV per atom and volumes by 1.5% on average. Its competing phases and elements may have used any of our builds. Put on one zero, their energies agreed within 0.13 meV per atom in nine of ten, but about one magnetic run in fifty ended in another state."}, "notes": ["In our tests the cohesive energies of 22 transition metals missed by 0.4 eV per atom on average, and a compound carries its elements' errors in proportion.", "The states at the Fermi level are averaged over about 0.1 eV.", "A label such as La1 counts that element's sites, in the structure's order.", "The formation energy is relative to double hcp La, hcp Ru and diamond Si.", "Our list of phases has no other structure of this formula, so none was compared."], "values": {"formation_energy_eV_per_atom": -0.785, "energy_above_hull_meV_per_atom": 54, "cohesive_energy_eV_per_atom": 5.48, "band_gap_eV": 0.0, "states_at_fermi_level_per_eV_per_atom": 0.47, "unenhanced_sommerfeld_coefficient_mJ_per_K2_per_mol_of_atoms": 1.11, "density_g_per_cm3": 6.31, "volume_Å3_per_atom": 22.91, "magnetic_order": "antiferromagnetic", "kind_of_order_is_decided_in_this_method": true, "net_moment_μB_per_formula_unit": 0.0, "dimensions_of_bonding": 3, "is_polar": false, "nearest_neighbours_Å": {"Ru–Si": 2.38, "La–Si": 3.0}, "neighbours": {"La1": "7 Si at 3.08 to 3.45 Å, 4 Ru (1 at 3.19, 2 at 3.22 and 1 at 3.52 Å) and 4 La (1 at 3.61, 2 at 3.82 and 1 at 3.88 Å)", "La2": "6 Si (5 at 3.00 to 3.18 and 1 at 3.64 Å), 2 Ru at 3.53 Å and 6 La at 3.76 to 3.88 Å", "Ru": "4 Si (1 at 2.38, 2 at 2.39 and 1 at 2.51 Å), 2 Ru at 3.16 Å and 6 La at 3.19 to 3.53 Å", "Si1": "3 Ru (1 at 2.38 and 2 at 2.39 Å) and 6 La at 3.00 to 3.45 Å", "Si2": "1 Ru at 2.51 Å, 1 Si at 2.62 Å (Ru–Si–Si 129°) and 7 La (6 at 3.08 to 3.18 and 1 at 3.64 Å)"}, "lowest_mixture_of_other_formulas": [{"formula": "La4Si3", "space_group": "I-43d", "share_of_atoms": 0.467, "formation_energy_eV_per_atom": -0.762, "structure_is_by_analogy": true}, {"formula": "LaRu2Si2", "space_group": "I4/mmm", "share_of_atoms": 0.333, "formation_energy_eV_per_atom": -0.944, "structure_is_from": "the Materials Project"}, {"formula": "LaRuSi", "space_group": "P4/nmm", "share_of_atoms": 0.2, "formation_energy_eV_per_atom": -0.846, "structure_is_from": "the Materials Project"}], "energy_above_that_mixture_meV_per_atom": 54}, "structure": {"cell": {"a": 11.675, "b": 4.3, "c": 10.608, "beta": 120.65}, "sites": [["La", "4i", 0.0043, 0, 0.1727], ["La", "4i", 0.1869, 0, 0.5979], ["Ru", "4i", 0.2798, 0, 0.1219], ["Si", "4i", 0.3233, 0, 0.9258], ["Si", "4i", 0.4877, 0, 0.3701]], "relaxed_in": "r²SCAN", "before_relaxation": {"source": "a calculated one from the Alexandria database", "space_group": "C2/m", "cell": {"a": 11.437, "b": 4.325, "c": 10.688, "beta": 121.6}, "sites": [["La", "4i", 0.0086, 0, 0.179], ["La", "4i", 0.1901, 0, 0.6054], ["Ru", "4i", 0.2768, 0, 0.1202], ["Si", "4i", 0.3342, 0, 0.9328], ["Si", "4i", 0.4915, 0, 0.3738]]}}, "notes_on_the_results": {"notes": ["DFT reaches this structure both by itself and after a learned potential has taken the relaxation's first steps. No distortion of lower symmetry was looked for, except any that an order of spins or orbitals brings, so the crystal may be unstable against one.", "The hull is built from a list of measured and predicted phases of these elements, in the same method. Most of those were relaxed by a learned potential and then loosely by DFT, which in a few left the potential's cell as it was. Unlike the crystal, the competing phases and elements weren't searched for opposed orders of spins that no one atom holds, which could lower some of them.", "Each spin is spread over several atoms or lies between them. The spin density's absolute value adds up to 0.51 μB per formula unit, and the moments within atomic spheres, without their signs, to 0.08. The state that counts as parallel spins has a net moment of 0.35 μB per formula unit, though part of that state's own spin density is opposed, so that its absolute value adds up to 0.55. DFT often gives a metal weak moments that the real one lacks, so this one's may not be real."]}, "run_times": {"relaxation_and_ground_state": ["The learned potential PET-MAD, first guess at the structure, which DFT may not use (10 atoms): 16 s on 4 vCPUs (AMD EPYC).", "r²SCAN single point, 3 runs (10 atoms): from 14 s (160 k-points, light settings) to 43 s (48 k-points, spin-polarised) on 4 vCPUs (AMD EPYC), summing to 84 s.", "r²SCAN single point, 9 runs: from 10 s (10 atoms, 160 k-points, spin-polarised, light settings) to 38 s (20 atoms, 80 k-points, spin-polarised, light settings) on 16 vCPUs (AMD EPYC), summing to 3.6 min.", "r²SCAN relaxation, 3 runs (10 atoms): from 9 s (80 k-points, 6 steps) to 31 s (160 k-points, spin-polarised, 7 steps) on 16 vCPUs (AMD EPYC), summing to 56 s.", "r²SCAN single point, 16 runs (spin-polarised, light settings): from 33 s (10 atoms, 100 k-points) to 2.6 min (20 atoms, 40 k-points) on 4 vCPUs (Intel Xeon), summing to 23 min.", "r²SCAN single point, 6 runs (20 atoms, 240 k-points, spin-polarised): 1.8 to 4.0 min each on 16 vCPUs (Intel Xeon), summing to 17 min.", "r²SCAN relaxation (20 atoms, 240 k-points, spin-polarised, 5 steps): 3.2 min on 16 vCPUs (Intel Xeon).", "r²SCAN single point with band energies (20 atoms, 240 k-points, bands at 298 k-points, spin-polarised): 3.0 min on 16 vCPUs (Intel Xeon).", "Together these used 9.1 vCPU-hours."]}}